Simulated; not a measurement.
{"formula": "BeO", "crystal": "BeO", "space_group": "P6_3mc", "property": "how much a point defect lowers the lattice thermal conductivity", "of": {"defect": "Mg on Be's site", "site": "2b (0.3333, 0.6667, 0.0001)", "charge": -2, "unpaired_electrons": 0, "guest's_distance_from_that_site_in_r²SCAN_Å": 0.16, "masses_amu": {"Mg": 24.3, "Be": 9.0}, "1e20_per_cm3_as_percent_of_the_atoms": 0.069}, "series": ["Defects on Be's site in BeO, at a charge of −2, as scatterers of heat", "Mg on Be's site in BeO, at each charge, as a scatterer of heat", "Mg on Be's site in different crystals, at a charge of −2, as a scatterer of heat"], "method": {"programs": "VASP 6.6.1 for the forces, phono3py 4.13 for three-phonon scattering and the Boltzmann equation, FourPhonon 1.3 for four-phonon scattering, and our own scripts for the sum over the three lowest branches, isotope scattering (by Tamura's formula), relaxations, force constants and T-matrix", "steps": ["The defect's spin and starting structure were taken from a separate search of ours in VASP, among several structures. By that search's energies in r²SCAN, set against HSE06's band edges, this is its stable charge for Fermi levels from 9.21 to 9.56 eV above the valence-band top, in a gap of 9.56 eV.", "It was relaxed in r²SCAN in supercells of 72 and 192 sites, and from r²SCAN's structure in HSE06 and in PBEsol in 72, each at that method's own lattice constants, in a uniform background charge. Since one k-point can distort a defect in the small supercell, r²SCAN relaxed it there with 3 symmetric ones, and the force that one alone then leaves was taken out of the other two methods' relaxations. Its distances and stretching constants are given for the large supercell in r²SCAN, and for the small one in the other two.", "In each of those, force constants were calculated for the guest and its first neighbours, and for any far-moved or spin-bearing atoms and their neighbours, by moves of ±0.02 Å, with symmetry used for equivalent atoms. In r²SCAN's small supercell that was done for the nearest 25 atoms, out to about the second neighbours, and every method takes the outer ones' part from there. HSE06 and PBEsol take the change from the small supercell to the large one from r²SCAN. Further out, to about 7 Å, the change in the force constants comes from the defect's strain and the pure crystal's third-order constants.", "Each phonon's rate of scattering is the T-matrix's, which holds to all orders for one defect in an endless crystal (after Mingo and others, 2010). It's averaged over the defect's orientations, multiplied by the concentration, and added to the phonon's other rates. A rate that is given for a frequency is a weighted mean over the phonons within about 12% of it, each scaled to it as the fourth power (or within about 20% and as the square, for the pure crystal's). So near a sharp resonance it can be far from the rate at that very frequency. Mass and bonds interfere, so their separate parts don't add up to the whole. A resonance here is a frequency at which one scattering channel's phase shift rises through an odd multiple of π/2, where that channel scatters as strongly as it can. It may be sharp or very broad, and is counted only if the shift goes on by at least 0.1π before it falls back. The shifts are found with the crystal's spectrum smoothed over about 0.2% of its highest frequency, so a resonance that needs a sharper feature of that spectrum, such as a flat band's edge, isn't counted. In 200 tests on coarser grids of frequencies and wavevectors, 96% gave the same result within 3%. In the others the lowest resonance moved by up to 60%, or was found on only one grid.", "The pure crystal was relaxed in each method, at 0 K and with no thermal expansion. HSE06's was relaxed in r²SCAN with the hybrid's change in the forces and stress added, as found in a supercell of 72 atoms.", "Its harmonic force constants come from moving each atom by ±0.02 Å, in r²SCAN in a supercell of 192 atoms. HSE06's and PBEsol's are those, plus the method's own difference from r²SCAN in 72 atoms. Each supercell has one k-point, away from Γ, and a cutoff of 420 eV. The dipoles' long-range part has VASP's Born charges in PBEsol, and the electronic permittivity in r²SCAN from our DFT code. It's multiplied by 0.97 in HSE06 and 0.87 in PBEsol, as fitted to their distant force constants.", "Its third- and fourth-order constants were fitted to the forces in small, randomly shaken supercells, in r²SCAN and in PBEsol. HSE06 has no fit of its own. It takes r²SCAN's, with the third order multiplied by 1.06, the ratio of the two methods' cubic forces in one shaken supercell.", "The conductivity is the lattice's alone, with three-phonon, four-phonon and natural isotope scattering, and is a mean over directions unless one is named. Relaxation times were summed over a mesh of 10,625 wavevectors, except in the three lowest branches, which our own script summed over 6,000 distinct ones that crowd towards Γ. There the three- and four-phonon rates are interpolated, with the three-phonon ones near Γ calculated on meshes two and four times as fine. For longer waves than were calculated, both are taken to fall as the square of the frequency. What the full solution of the Boltzmann equation adds to the relaxation times' result was taken from a mesh of 2,025 wavevectors, and the tunnelling between branches was added."], "known_error": "This method missed our pass mark against measurements at 300 K. For 11 impurities that give few free carriers, r²SCAN's added thermal resistivity is typically off by a factor of 1.6, either way, where the mark was 1.5. The worst three are off by 2.5 to 3, and the conductivity itself typically by 22%. Of 21 pairs of their samples that differ clearly, 15 are in the right order. A twelfth impurity gave no result. No oxide is in that check. It's much worse for dopants that give free carriers. For five in Si, 3C-SiC and GaN, the measured added resistivity is typically four times r²SCAN's, and can be far more, probably because the carriers' own scattering is left out. So these values aren't those of a crystal with that many free carriers. The change in the force constants is cut off beyond the nearest atoms, in every method alike. Against r²SCAN's own forces for a frozen sound wave, on ten dopants, that put the bonds' part of the scattering off by about 10% in the middle of the acoustic band, and by a typical factor of 1.5 (2.7 at worst) at the lowest frequencies tested, either way. Against published calculations of 12 defects, r²SCAN's added resistivity is within 40% for nine. For three shallow dopants it's about two to four times smaller than theirs, which we haven't explained."}, "results": {"r²SCAN": {"mean_conductivity_at_300_K_without_free_carriers_W_per_m_K": {"pure": 348, "1e17 per cm³": 346, "1e18 per cm³": 332, "1e19 per cm³": 248, "1e20 per cm³": 84.2, "1e21 per cm³": 17.3}, "defects_per_cm3_that_lower_it_by": {"a tenth": 2.5e+18, "half": 2.7e+19}, "with_1e20_defects_per_cm3": {"fall_at_300_K_percent": 76, "added_thermal_resistivity_at_300_K_m_K_per_kW": 9.0, "conductivity_at_300_K_with_part_of_the_scattering_W_per_m_K": {"the change of mass alone": 237, "the change of the bonds alone": 89.7}, "other_conductivities_W_per_m_K": {"across c, at 300 K": {"pure": 346, "with_defects": 78.7}, "along c, at 300 K": {"pure": 353, "with_defects": 95.0}, "at 200 K": {"pure": 692, "with_defects": 91.1}, "at 400 K": {"pure": 228, "with_defects": 77.8}, "at 600 K": {"pure": 131, "with_defects": 63.8}, "with boundaries that limit free paths to 20 nm, at 300 K": {"pure": 55.0, "with_defects": 33.3}, "with boundaries that limit free paths to 100 nm, at 300 K": {"pure": 155, "with_defects": 56.0}, "with boundaries that limit free paths to 1000 nm, at 300 K": {"pure": 291, "with_defects": 72.1}}, "below_which_half_of_the_heat_is_carried_by_relaxation_times_at_300_K": {"frequency_THz": {"pure": 11}, "free_path_nm": {"pure": 87}}, "mean_scattering_rates_of_phonons_at_300_K_per_ns": {"3 THz": {"by_the_defects": 150, "by_their_mass_alone": 0.16, "by_their_bonds_alone": 140, "in_the_pure_crystal": 11}, "4 THz": {"by_the_defects": 360, "by_their_mass_alone": 0.56, "by_their_bonds_alone": 370, "in_the_pure_crystal": 22}, "6 THz": {"by_the_defects": 160, "by_their_mass_alone": 4.3, "by_their_bonds_alone": 100, "in_the_pure_crystal": 56}, "8 THz": {"by_the_defects": 290, "by_their_mass_alone": 27, "by_their_bonds_alone": 210, "in_the_pure_crystal": 85}, "12 THz": {"by_the_defects": 230, "by_their_mass_alone": 46, "by_their_bonds_alone": 230, "in_the_pure_crystal": 73}, "16 THz": {"by_the_defects": 250, "by_their_mass_alone": 71, "by_their_bonds_alone": 240, "in_the_pure_crystal": 89}}}, "lowest_resonance": {"frequency_THz": 3.6}, "the_guest's_neighbours": [{"to": "2 O", "distance_Å": 1.86, "stretching_constant_eV_per_Å2": 12.7}, {"to": "1 O", "distance_Å": 1.89, "stretching_constant_eV_per_Å2": 10.0}, {"to": "1 O", "distance_Å": 1.92, "stretching_constant_eV_per_Å2": 8.4}], "Be's_neighbours_in_the_pure_crystal": [{"to": "3 O", "distance_Å": 1.64, "stretching_constant_eV_per_Å2": 5.0}, {"to": "1 O", "distance_Å": 1.65, "stretching_constant_eV_per_Å2": 4.6}], "principal_stiffnesses_against_moving_that_atom_alone_eV_per_Å2": {"Mg": [17.2, 19.3, 26.7], "Be in the pure crystal": [15.8, 16.9, 16.9]}}, "HSE06": {"mean_conductivity_at_300_K_without_free_carriers_W_per_m_K": {"pure": 377, "1e17 per cm³": 375, "1e18 per cm³": 360, "1e19 per cm³": 267, "1e20 per cm³": 90.5, "1e21 per cm³": 18.9}, "defects_per_cm3_that_lower_it_by": {"a tenth": 2.4e+18, "half": 2.7e+19}, "with_1e20_defects_per_cm3": {"fall_at_300_K_percent": 76, "added_thermal_resistivity_at_300_K_m_K_per_kW": 8.4, "conductivity_at_300_K_with_part_of_the_scattering_W_per_m_K": {"the change of mass alone": 256, "the change of the bonds alone": 96.5}, "other_conductivities_W_per_m_K": {"across c, at 300 K": {"pure": 374, "with_defects": 84.3}, "along c, at 300 K": {"pure": 385, "with_defects": 103}, "at 200 K": {"pure": 749, "with_defects": 98.8}, "at 400 K": {"pure": 249, "with_defects": 83.9}, "at 600 K": {"pure": 146, "with_defects": 69.7}, "with boundaries that limit free paths to 20 nm, at 300 K": {"pure": 56.8, "with_defects": 34.5}, "with boundaries that limit free paths to 100 nm, at 300 K": {"pure": 162, "with_defects": 58.4}, "with boundaries that limit free paths to 1000 nm, at 300 K": {"pure": 312, "with_defects": 75.8}}, "below_which_half_of_the_heat_is_carried_by_relaxation_times_at_300_K": {"frequency_THz": {"pure": 11}, "free_path_nm": {"pure": 92}}, "mean_scattering_rates_of_phonons_at_300_K_per_ns": {"3 THz": {"by_the_defects": 120, "by_their_mass_alone": 0.15, "by_their_bonds_alone": 110, "in_the_pure_crystal": 12}, "4 THz": {"by_the_defects": 400, "by_their_mass_alone": 0.54, "by_their_bonds_alone": 410, "in_the_pure_crystal": 22}, "6 THz": {"by_the_defects": 160, "by_their_mass_alone": 4.0, "by_their_bonds_alone": 100, "in_the_pure_crystal": 51}, "8 THz": {"by_the_defects": 290, "by_their_mass_alone": 25, "by_their_bonds_alone": 210, "in_the_pure_crystal": 75}, "12 THz": {"by_the_defects": 230, "by_their_mass_alone": 45, "by_their_bonds_alone": 230, "in_the_pure_crystal": 73}, "16 THz": {"by_the_defects": 250, "by_their_mass_alone": 65, "by_their_bonds_alone": 240, "in_the_pure_crystal": 85}}}, "lowest_resonance": {"frequency_THz": 3.7}, "the_guest's_neighbours": [{"to": "2 O"}, {"to": "1 O", "distance_Å": 1.87, "stretching_constant_eV_per_Å2": 11.0}, {"to": "1 O", "distance_Å": 1.9, "stretching_constant_eV_per_Å2": 9.1}], "Be's_neighbours_in_the_pure_crystal": [{"to": "3 O", "distance_Å": 1.64, "stretching_constant_eV_per_Å2": 5.5}, {"to": "1 O", "distance_Å": 1.65, "stretching_constant_eV_per_Å2": 5.1}], "principal_stiffnesses_against_moving_that_atom_alone_eV_per_Å2": {"Mg": [17.2, 19.3, 26.8], "Be in the pure crystal": [16.7, 17.8, 17.8]}}, "PBEsol": {"mean_conductivity_at_300_K_without_free_carriers_W_per_m_K": {"pure": 366, "1e17 per cm³": 365, "1e18 per cm³": 351, "1e19 per cm³": 265, "1e20 per cm³": 94.4, "1e21 per cm³": 21.3}, "defects_per_cm3_that_lower_it_by": {"a tenth": 2.7e+18, "half": 2.9e+19}, "with_1e20_defects_per_cm3": {"fall_at_300_K_percent": 74, "added_thermal_resistivity_at_300_K_m_K_per_kW": 7.9, "conductivity_at_300_K_with_part_of_the_scattering_W_per_m_K": {"the change of mass alone": 255, "the change of the bonds alone": 100}, "other_conductivities_W_per_m_K": {"across c, at 300 K": {"pure": 362, "with_defects": 87.9}, "along c, at 300 K": {"pure": 376, "with_defects": 108}, "at 200 K": {"pure": 738, "with_defects": 109}, "at 400 K": {"pure": 241, "with_defects": 85.4}, "at 600 K": {"pure": 140, "with_defects": 69.3}, "with boundaries that limit free paths to 20 nm, at 300 K": {"pure": 55.7, "with_defects": 33.9}, "with boundaries that limit free paths to 100 nm, at 300 K": {"pure": 158, "with_defects": 57.5}, "with boundaries that limit free paths to 1000 nm, at 300 K": {"pure": 301, "with_defects": 75.9}}, "below_which_half_of_the_heat_is_carried_by_relaxation_times_at_300_K": {"frequency_THz": {"pure": 10}, "free_path_nm": {"pure": 91}}, "mean_scattering_rates_of_phonons_at_300_K_per_ns": {"3 THz": {"by_the_defects": 53, "by_their_mass_alone": 0.17, "by_their_bonds_alone": 49, "in_the_pure_crystal": 12}, "4 THz": {"by_the_defects": 360, "by_their_mass_alone": 0.61, "by_their_bonds_alone": 340, "in_the_pure_crystal": 22}, "6 THz": {"by_the_defects": 190, "by_their_mass_alone": 4.8, "by_their_bonds_alone": 120, "in_the_pure_crystal": 49}, "8 THz": {"by_the_defects": 270, "by_their_mass_alone": 31, "by_their_bonds_alone": 230, "in_the_pure_crystal": 70}, "12 THz": {"by_the_defects": 230, "by_their_mass_alone": 41, "by_their_bonds_alone": 220, "in_the_pure_crystal": 74}, "16 THz": {"by_the_defects": 240, "by_their_mass_alone": 65, "by_their_bonds_alone": 220, "in_the_pure_crystal": 94}}}, "lowest_resonance": {"frequency_THz": 4.0}, "the_guest's_neighbours": [{"to": "2 O"}, {"to": "1 O", "distance_Å": 1.88, "stretching_constant_eV_per_Å2": 10.4}, {"to": "1 O", "distance_Å": 1.91, "stretching_constant_eV_per_Å2": 8.6}], "Be's_neighbours_in_the_pure_crystal": [{"to": "3 O", "distance_Å": 1.65, "stretching_constant_eV_per_Å2": 5.6}, {"to": "1 O", "distance_Å": 1.65, "stretching_constant_eV_per_Å2": 5.1}], "principal_stiffnesses_against_moving_that_atom_alone_eV_per_Å2": {"Mg": [16.3, 18.1, 25.2], "Be in the pure crystal": [16.0, 17.0, 17.0]}}}, "structure": {"host": {"cell_in_Å": {"r²SCAN": {"a": 2.693, "c": 4.374}, "HSE06": {"a": 2.684, "c": 4.36}, "PBEsol": {"a": 2.694, "c": 4.376}}, "sites_in_r²SCAN": [["Be", "2b", 0.3333, 0.6667, 0.0001], ["O", "2b", 0.3333, 0.6667, 0.3779]], "starting_structure": "a measured one from the Crystallography Open Database"}, "the_guest's_place_in_r²SCAN_as_fractions_of_the_cell": [0.308, 0.617, 0.975], "nearby_atoms_in_r²SCAN_in_Å_from_the_guest_with_x_along_a_and_y_in_the_plane_of_a_and_b": [["Mg", 0.0, 0.0, 0.0], ["O", 1.65, -0.76, -0.38], ["O", -1.65, -0.76, -0.38], ["O", 0.0, 1.83, -0.49], ["O", 0.0, 0.11, 1.92], ["Be", 1.03, -0.86, -1.95], ["Be", -1.03, -0.87, -1.95], ["Be", 1.4, -2.25, 0.12], ["Be", -1.4, -2.25, 0.12], ["O", 0.0, 0.3, -2.72], ["Be", 0.0, 1.75, -2.14], ["Be", 1.36, -0.67, 2.33], ["Be", -1.36, -0.67, 2.33], ["Be", 2.79, 0.11, 0.12], ["Be", -2.79, 0.11, 0.12], ["Be", -1.35, 2.47, 0.09], ["Be", 1.35, 2.47, 0.09], ["Be", 0.0, 1.67, 2.32]]}, "notes": {"on all the methods": ["These values are for this defect alone, spread at random, with no clusters or precipitates. The higher concentrations may be far more than the crystal can dissolve.", "A charged defect comes with free carriers or with other defects that balance its charge, and their own scattering is left out, as is any heat that carriers conduct. For a shallow dopant, the free carriers can scatter more than the dopant does.", "The charge's pull on the ions is included only within the supercell. In 16 tests in r²SCAN, carrying it on to 11 Å by Coulomb's law typically raised the added resistivity by about 10% (from −4 to +21%), so it's probably a little low here, unless other charges screen that pull. The rates at the lowest frequencies typically rose by half, and at most nearly threefold, while some others fell. In 56 more tests it moved the lowest resonance by over 10% in about a tenth, and at most by a factor of two.", "Spin–orbit coupling is left out.", "In r²SCAN, the added resistivity at 1e20 per cm³ changes by 1.2% without the finest mesh of wavevectors, by relaxation times, and by 0.19% if the second neighbours' own force constants come from the strain alone.", "The pure crystal's own force constants and scattering rates were calculated once beforehand, in 112 core-hours, which the runs below leave out.", "VASP prints its BRMIX warning once in a charged cell's first, rough run, since that starts from neutral atoms' density. That one is harmless."]}, "run_times": ["r²SCAN relaxation in VASP (72 atoms): 333 s on 32 vCPUs (Intel Xeon).", "r²SCAN relaxation in VASP, 2 runs (72 to 192 atoms): 36 to 1,068 s each on 16 vCPUs (AMD EPYC).", "r²SCAN force constants in VASP, 7 runs (72 to 192 atoms): 1,015 to 2,450 s each on 16 vCPUs (AMD EPYC, Intel Xeon).", "the change in the force constants, and the supercell's stability, 4 runs: 1 to 2 s each on 4 vCPUs (AMD EPYC, Intel Xeon).", "the T-matrix, and the Boltzmann equation in phono3py, 3 runs: 258 to 366 s each on 16 vCPUs (AMD EPYC, Intel Xeon).", "the scattering's phase shifts, for any resonances, 3 runs: 71 to 86 s each on 16 vCPUs (AMD EPYC).", "HSE06 relaxation in VASP (72 atoms): 246 s on 16 vCPUs (Intel Xeon).", "HSE06 force constants in VASP, 2 runs (72 atoms): 942 to 3,426 s each on 16 vCPUs (AMD EPYC, Intel Xeon).", "PBEsol relaxation in VASP (72 atoms): 79 s on 16 vCPUs (AMD EPYC).", "PBEsol force constants in VASP (72 atoms): 715 s on 16 vCPUs (Intel Xeon)."]}